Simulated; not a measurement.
{"material": "amorphous Si₆₅P₂₇Mg₈ oxide", "family": "silicate glasses and oxynitrides", "design": {"base": "Si", "second": "P", "second_percent": 27, "third": "Mg", "third_percent": 8, "fourth": null, "fourth_percent": 0, "nitrogen": 0}, "nominal_atomic_percent": {"Mg": 2.62, "O": 67.27, "P": 8.84, "Si": 21.28}, "method": "One cell of this glass, which learned potentials quenched from the melt and DFT then relaxed. One cell's values scatter about the glass's. Springs kept the hot anions from pairing. So fast a quench leaves more disorder than a real glass has, and the composition may really crystallise or unmix. VASP then calculated the cells in r²SCAN+rVV10 at one k-point, without spin. A cell counts as relaxed if no force is over 0.15 eV/Å. A learned potential proposes how the ions follow a strain or a field, and directions in which it slides are pinned. That can leave one cell's modulus a fifth too high. The moduli are Voigt's averages, an upper bound. Neighbours are counted within 1.32 times the cation's usual distance to its three nearest anions, and their means are over the cations. The mean bond length averages each kind of bond's median. The formation energy is from the elements' crystals and molecules, whose runs had their own cutoff and k-meshes, with no correction. The electrons' responses are plain r²SCAN's. The spectrum is of independent electrons on a finer mesh, with the empty bands raised by HSE06's shift. Tauc's line is fitted where α is 30,000 to 200,000 per cm, and no gap is given where it ends well below the cells' lowest transitions. The index is at 633 nm, from ε∞ in a finite field, with that spectrum's dispersion.", "check_against_measurements": {"summary": "Against measurements on dense films and bulk glasses of oxides and oxynitrides, this method's mean error, and its root-mean-square error in a change, were: density 1% low and 5% (45 cases); Young's modulus 18% low and 21% (29 cases); index 1% high and 3% (34 cases); dielectric constant κ 3% low and 37% (76 cases); Tauc gap 13% low and 23% (31 cases, and 1 with no value). Over amorphous materials of all sorts, they were 1% high and 2% for 50 bond lengths, and 1% high and 13% for 53 coordination numbers. No formation energy or thermal conductivity was compared.", "properties": {"density": {"bar": "met", "least_change_taken_as_resolved": "12%"}, "Young's modulus": {"bar": "missed, with an error in a change of 21% (23% among films), against a bar of 11% and 64% for predicting no change", "least_change_taken_as_resolved": "26%"}, "refractive index": {"bar": "missed, with an error in a change of 4.1% among films, against a bar of 3.5% and 19% for predicting no change", "least_change_taken_as_resolved": "7%"}, "dielectric constant κ": {"bar": "missed, with an error in a change of 37% (45% among films), against a bar of 15% and 90% for predicting no change", "least_change_taken_as_resolved": "57%"}, "Tauc gap": {"bar": "missed, with an error in a change of 23%, against a bar of 9% and 39% for predicting no change", "least_change_taken_as_resolved": "26%"}, "mean bond length": {"bar": "missed, with an error in a change of 2.7% among films, against a bar of 2% and 22% for predicting no change", "least_change_taken_as_resolved": "4%"}, "mean coordination number": {"bar": "missed, with an error in a change of 13% (15% among films), against a bar of 10% and 69% for predicting no change", "least_change_taken_as_resolved": "17%"}}}, "atoms_in_the_cell": {"Mg": 3, "O": 65, "P": 8, "Si": 21}, "density_g_per_cm3": 2.166, "youngs_modulus_gpa": 43.494, "mean_coordination": 4.0, "mean_bond_length_angstrom": 1.64, "formation_energy_ev_per_atom": -2.75, "static_dielectric_constant": 3.919, "refractive_index": 1.452, "tauc_gap_ev": 7.513, "bulk_modulus_gpa": 25.706, "shear_modulus_gpa": 17.855, "electronic_dielectric_constant": 2.085, "hse06_gap_between_levels_at_gamma_ev": 5.994, "failures": [], "structure_from_the_learned_potential": {"cubic_cell_side_angstrom": 11.428, "positions_angstrom": {"Mg": [[5.352, 7.913, 10.008], [5.279, 5.174, 8.88], [1.285, 8.925, 0.675]], "O": [[5.342, 3.243, 9.419], [6.93, 9.68, 7.162], [4.043, 6.96, 2.382], [10.549, 4.698, 10.943], [5.075, 7.91, 6.563], [10.063, 4.533, 5.138], [9.741, 11.238, 3.313], [4.932, 8.303, 0.456], [0.684, 3.178, 3.654], [6.666, 6.654, 8.968], [8.667, 10.934, 5.681], [8.613, 0.647, 1.081], [7.782, 4.687, 3.529], [8.708, 2.842, 0.029], [1.678, 5.203, 10.4], [0.565, 3.032, 9.529], [2.878, 9.151, 1.846], [4.709, 0.79, 8.941], [10.782, 4.233, 7.605], [1.658, 9.75, 10.467], [3.044, 4.765, 3.419], [5.578, 9.763, 4.797], [9.273, 9.526, 10.554], [4.741, 9.712, 9.374], [8.558, 8.929, 4.076], [2.615, 10.928, 8.509], [10.977, 8.109, 0.515], [2.593, 7.288, 0.365], [7.296, 7.059, 2.437], [10.777, 10.491, 0.995], [4.723, 5.287, 7.092], [0.062, 8.402, 8.303], [9.791, 0.917, 10.404], [2.238, 4.326, 5.961], [9.36, 7.078, 8.836], [0.962, 3.425, 0.808], [8.327, 5.217, 0.884], [7.167, 11.061, 3.429], [0.226, 11.174, 8.988], [3.226, 6.604, 5.287], [3.363, 2.761, 8.019], [10.254, 1.716, 7.996], [5.647, 2.222, 7.146], [4.138, 6.281, 9.962], [8.389, 5.348, 7.178], [9.03, 10.925, 8.258], [5.801, 0.753, 5.092], [1.119, 2.286, 6.991], [8.866, 9.013, 1.538], [8.263, 4.787, 9.715], [4.66, 11.325, 2.963], [9.576, 6.686, 2.897], [10.448, 4.284, 2.477], [4.488, 10.529, 7.033], [0.797, 5.731, 4.286], [10.595, 6.643, 6.687], [10.961, 1.571, 1.858], [7.225, 1.059, 10.363], [1.924, 0.874, 10.548], [3.562, 2.121, 5.553], [3.562, 4.928, 0.768], [5.872, 3.344, 4.773], [9.326, 8.681, 6.931], [5.458, 4.679, 2.538], [5.78, 6.001, 4.815]], "P": [[3.72, 8.05, 1.294], [4.785, 2.293, 8.437], [5.69, 11.1, 3.949], [4.146, 10.773, 8.533], [10.308, 7.766, 7.764], [9.946, 9.196, 0.382], [8.444, 1.336, 11.1], [1.572, 11.085, 9.817]], "Si": [[8.587, 8.001, 2.766], [8.98, 4.402, 11.097], [4.708, 6.411, 5.995], [10.037, 0.277, 1.803], [0.598, 4.06, 10.774], [8.494, 10.067, 7.039], [3.0, 5.885, 10.997], [4.017, 5.314, 2.258], [11.415, 2.824, 8.037], [9.918, 5.157, 6.622], [8.31, 5.721, 2.399], [11.167, 4.537, 3.96], [0.096, 3.041, 2.112], [8.108, 6.025, 8.669], [6.223, 4.702, 3.97], [5.183, 2.158, 5.565], [5.544, 9.418, 6.39], [8.554, 10.548, 4.132], [2.327, 5.389, 4.737], [10.175, 0.389, 8.917], [2.547, 2.885, 6.569]]}}, "structure_relaxed_by_dft": {"cubic_cell_side_angstrom": 11.435, "positions_angstrom": {"Mg": [[5.331, 7.913, 9.996], [5.258, 5.169, 8.869], [1.353, 8.936, 0.694]], "O": [[5.322, 3.234, 9.382], [6.96, 9.639, 7.151], [4.072, 6.944, 2.375], [10.533, 4.708, 10.941], [5.073, 7.908, 6.564], [10.07, 4.567, 5.13], [9.783, 11.248, 3.344], [4.961, 8.277, 0.452], [0.693, 3.222, 3.656], [6.644, 6.664, 8.964], [8.706, 10.939, 5.717], [8.631, 0.672, 1.131], [7.789, 4.698, 3.535], [8.71, 2.849, 0.035], [1.652, 5.239, 10.416], [0.561, 3.061, 9.526], [2.935, 9.14, 1.868], [4.665, 0.787, 8.931], [10.733, 4.216, 7.608], [1.677, 9.795, 10.503], [3.049, 4.77, 3.423], [5.612, 9.767, 4.799], [9.393, 9.507, 10.565], [4.731, 9.72, 9.376], [8.591, 8.938, 4.083], [2.602, 10.894, 8.489], [11.052, 8.13, 0.598], [2.614, 7.302, 0.373], [7.305, 7.082, 2.44], [10.802, 10.521, 1.02], [4.711, 5.275, 7.08], [0.108, 8.304, 8.371], [9.774, 0.911, 10.447], [2.202, 4.351, 5.953], [9.341, 7.084, 8.834], [0.953, 3.451, 0.801], [8.319, 5.234, 0.884], [7.213, 11.079, 3.469], [0.202, 11.14, 9.007], [3.227, 6.621, 5.278], [3.338, 2.749, 7.993], [10.253, 1.696, 8.039], [5.606, 2.174, 7.122], [4.119, 6.284, 9.945], [8.366, 5.357, 7.175], [8.987, 10.936, 8.315], [5.737, 0.75, 5.033], [1.086, 2.302, 6.981], [8.906, 9.018, 1.531], [8.239, 4.8, 9.725], [4.742, 11.238, 2.871], [9.588, 6.693, 2.9], [10.446, 4.303, 2.469], [4.517, 10.535, 7.037], [0.796, 5.777, 4.254], [10.585, 6.642, 6.705], [10.984, 1.591, 1.872], [7.202, 1.049, 10.461], [1.921, 0.912, 10.463], [3.523, 2.144, 5.522], [3.559, 4.935, 0.755], [5.869, 3.343, 4.776], [9.42, 8.729, 6.977], [5.466, 4.665, 2.533], [5.779, 6.003, 4.811]], "P": [[3.76, 8.039, 1.301], [4.754, 2.28, 8.414], [5.717, 11.08, 3.919], [4.136, 10.77, 8.526], [10.337, 7.751, 7.8], [10.019, 9.205, 0.413], [8.439, 1.341, 11.154], [1.567, 11.097, 9.8]], "Si": [[8.605, 8.016, 2.766], [8.965, 4.41, 11.105], [4.702, 6.41, 5.99], [10.063, 0.296, 1.833], [0.581, 4.082, 10.776], [8.518, 10.07, 7.073], [2.991, 5.898, 10.999], [4.022, 5.298, 2.251], [11.399, 2.821, 8.046], [9.897, 5.162, 6.624], [8.313, 5.733, 2.403], [11.17, 4.578, 3.948], [0.104, 3.065, 2.117], [8.088, 6.032, 8.669], [6.224, 4.7, 3.971], [5.146, 2.154, 5.535], [5.561, 9.409, 6.386], [8.595, 10.558, 4.164], [2.318, 5.413, 4.727], [10.161, 0.37, 8.963], [2.512, 2.903, 6.55]]}}, "run_times": ["melt and quench on the learned potential PET-MAD-S 1.6 (with VASP's single points, to correct its pressure), 6 runs (97 to 102 atoms): 6,211 to 7,775 s each on 4 vCPUs (AMD EPYC, Intel Xeon).", "r²SCAN+rVV10 relaxation in VASP, 6 runs (97 to 102 atoms): 186 to 697 s each on 16 vCPUs (AMD EPYC, Intel Xeon).", "r²SCAN response to a field in VASP, 4 runs (97 to 102 atoms): 1,165 to 2,266 s each on 16 vCPUs (AMD EPYC).", "r²SCAN response to a field in VASP (again, by damped steps, as the Born charges had missed their sum rule), 4 runs (97 to 102 atoms): 2,013 to 3,456 s each on 16 vCPUs (AMD EPYC).", "r²SCAN+rVV10 force constants in VASP, 4 runs (97 to 102 atoms): 545 to 1,335 s each on 16 vCPUs (AMD EPYC).", "r²SCAN+rVV10 elastic constants in VASP, 6 runs (97 to 102 atoms): 609 to 1,405 s each on 16 vCPUs (AMD EPYC, Intel Xeon).", "HSE06 levels in VASP, 4 runs (97 to 102 atoms): 115 to 172 s each on 16 vCPUs (AMD EPYC, Intel Xeon).", "r²SCAN optical spectrum in VASP, 4 runs (97 to 102 atoms): 496 to 571 s each on 16 vCPUs (AMD EPYC, Intel Xeon)."]}